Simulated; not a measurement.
{"formula": "LaAg5F8", "space_group": "I-4m2", "property": "second-order optical susceptibility", "method": {"name": "r²SCAN perturbation theory to third order, for the electrons at low frequency with the ions held", "program": "The DFT code, with our own scripts for the figures over directions", "known_error": "In our tests on CdTe, ZnGeP₂, GaAs and ZnO, whose gaps in r²SCAN are under 1.5 eV, the largest entries were 1.2, 1.2, 1.35 and 3.2 times those measured with infrared light (ZnO's by Zu et al., arXiv:2304.14532), and a smaller entry was far rougher."}, "notes": ["The response has local fields but no excitons, and keeps r²SCAN's own gap, which is about 1.3 eV on its k-mesh, though a mesh can miss the band edges.", "d is half of χ⁽²⁾, in Voigt's notation with x, y and z along a, b and c. Symmetry, and Kleinman's at low frequency, gives the entries that aren't listed, and all change sign in the inverted crystal.", "A powder's d is Kurtz and Perry's root mean square over orientations, which ignores phase matching. The largest d is a size, without its sign.", "Miller's ratio is the powder's d over the cube of the mean linear susceptibility.", "The remaining notes are on the crystal's structure and ground state.", "r²SCAN puts Cu's and Ag's filled d levels too high, so such a compound's gap is typically 1 to 2 eV too narrow, and can close."], "values": {"powder_d_pm_per_V": 1.13, "largest_d_with_pump_and_harmonic_polarised_alike_pm_per_V": 1.54, "light_polarised_for_that_d": "at θ = 55° from z and φ = 0° from x", "d_pm_per_V": {"d31": -1.33}, "refractive_indices_for_light_polarised": {"across c": 1.817, "along c": 1.811}, "miller_ratio_pm_per_V": 0.093}, "structure": {"cell": {"a": 7.572, "c": 7.46}, "sites": [["Ag", "2a", 0, 0, 0], ["Ag", "8i", 0.2474, 0, 0.3272], ["La", "2c", 0, 0.5, 0.25], ["F", "8i", 0.2014, 0, 0.6492], ["F", "8i", 0.3133, 0, 0.0197]], "relaxed_in": "r²SCAN", "starting_structure": "a calculated one from the Alexandria database"}, "ground_state": {"method": "r²SCAN", "program": "dft", "energy_above_hull_meV_per_atom": 41, "magnetic_order": "none"}, "run_times": {"this_property": ["r²SCAN DFPT Raman tensors and χ⁽²⁾ with their ground state (14 atoms, 4×4×4 k-mesh, further k-points of its own for the field's response): 2.1 min on 16 vCPUs (AMD EPYC)."]}}